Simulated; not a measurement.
{"material": "amorphous As₂₃Ag₂₁Ge₉Se₄₇", "nominal_atomic_percent": {"Ag": 21.0, "As": 23.0, "Ge": 9.0, "Se": 47.0}, "how_its_cells_were_made": "The learned potential PET-MAD-S 1.6 cooled 6 melts of about 100 atoms (starting temperature 1100 K) at 8.3 to 8.6 K/ps, under 1 GPa and with its pressure corrected to DFT's, to 45% of their starting temperature, and then to 300 K in a few ps. VASP, in r²SCAN+rVV10 without spin, then relaxed each glass's atoms and volume at 0 K. The melts were cooled under a load, which was chosen to bring six trial glasses near their measured densities. So fast a quench leaves more disorder than a real glass has, and the composition may really crystallise or unmix.", "cell": "Number 4 of 6. One cell's values scatter about the glass's.", "atoms_in_the_cell": {"Ag": 21, "As": 23, "Ge": 9, "Se": 47}, "structure": {"method": "A learned potential's quench, last relaxed in r²SCAN+rVV10 by our DFT code.", "cubic_cell_side_angstrom": 13.453, "positions_angstrom": {"Ag": [[6.2, 11.38, 3.79], [6.57, 10.96, 1.07], [4.32, 1.09, 8.56], [11.41, 5.95, 1.98], [10.71, 3.06, 11.17], [1.57, 9.81, 9.87], [5.76, 10.74, 11.43], [7.91, 9.03, 3.12], [7.03, 2.24, 9.14], [3.19, 1.59, 13.17], [1.02, 6.03, 3.7], [4.85, 7.14, 10.11], [13.39, 4.36, 8.29], [4.56, 4.12, 12.84], [6.7, 3.8, 5.36], [3.06, 6.27, 6.03], [8.23, 13.24, 9.69], [2.36, 4.39, 1.44], [2.1, 9.48, 3.14], [5.78, 0.14, 6.04], [6.57, 4.92, 10.74]], "As": [[3.9, 8.26, 4.54], [2.09, 1.55, 3.8], [9.2, 3.83, 7.75], [11.4, 2.64, 7.92], [10.51, 8.01, 8.43], [9.28, 12.4, 11.96], [8.97, 0.52, 0.4], [3.35, 12.89, 3.8], [9.98, 6.05, 9.84], [11.21, 2.28, 1.62], [3.94, 2.79, 4.84], [3.85, 9.58, 12.7], [4.2, 10.26, 1.63], [1.23, 13.34, 10.98], [1.29, 1.06, 6.12], [11.62, 11.33, 9.24], [12.19, 9.78, 2.65], [9.6, 7.74, 11.6], [12.9, 8.36, 6.42], [2.48, 8.21, 7.85], [1.5, 6.69, 11.91], [12.63, 0.69, 12.04], [5.08, 4.98, 7.04]], "Ge": [[8.24, 5.47, 0.55], [9.78, 12.53, 2.27], [5.6, 1.26, 12.35], [0.83, 12.14, 1.25], [9.11, 11.18, 6.09], [6.39, 5.43, 3.39], [6.63, 9.29, 7.39], [2.74, 3.66, 11.08], [10.78, 3.35, 4.61]], "Se": [[1.47, 9.71, 6.24], [1.62, 10.16, 12.44], [6.68, 0.22, 0.91], [7.36, 6.98, 12.31], [3.39, 12.55, 1.18], [11.68, 11.87, 12.41], [10.68, 1.04, 9.55], [3.67, 4.84, 3.54], [3.21, 13.09, 6.75], [4.09, 9.52, 9.0], [9.98, 5.18, 5.88], [7.38, 11.97, 7.53], [5.73, 1.62, 3.8], [11.93, 8.02, 4.21], [4.92, 10.14, 5.66], [6.54, 6.5, 8.1], [6.39, 4.14, 1.24], [2.15, 5.67, 9.78], [0.34, 6.11, 6.22], [4.77, 3.64, 9.03], [10.29, 4.68, 13.19], [8.82, 6.46, 2.6], [1.26, 7.54, 1.59], [3.87, 6.95, 12.62], [1.78, 3.31, 6.74], [11.4, 1.43, 5.84], [8.8, 9.12, 9.74], [1.15, 11.83, 3.79], [7.98, 2.05, 6.73], [12.37, 9.01, 9.77], [9.22, 2.68, 2.94], [1.45, 1.98, 9.79], [8.59, 8.9, 5.72], [12.59, 3.82, 3.09], [12.52, 8.13, 0.9], [0.71, 1.23, 0.51], [5.6, 7.71, 2.86], [9.92, 10.16, 1.78], [0.45, 12.19, 8.91], [7.52, 2.59, 11.7], [0.94, 4.51, 12.83], [11.41, 11.44, 6.69], [8.43, 12.69, 4.27], [5.57, 13.14, 10.48], [11.86, 0.08, 2.77], [12.16, 5.28, 10.38], [8.12, 10.41, 12.58]]}}, "density": {"method": "The volume that VASP's r²SCAN+rVV10 gave after the learned potential's quench.", "known_error": "It was about 4% under the measured density in 32 chalcogenide glasses and films.", "g_per_cm3": 5.7}, "thermal_conductivity": {"method": "Calculated by the harmonic theory of Allen and Feldman, in r²SCAN+rVV10 without spin, by our plane-wave PAW DFT code. That relaxed the cell's atoms again at its volume, to 0.003 eV/Å, and found its force constants by perturbation theory, at 420 eV and Γ. They were interpolated to 4×4×4 wavevectors. The long-ranged forces of the Born charges are left out in this cell, where the filled and empty levels at that k-point, which may be a defect's, lie within 0.5 eV, and the levels there are smeared by 0.05 eV. A mode's diffusivity sums its couplings to the others by the heat flux, and we gave that sum's delta function a Gaussian's standard deviation of 0.38 meV, which is four spacings of the lower half of the modes. The modes have Bose–Einstein statistics, and the structure is frozen at every temperature. Anharmonicity, the long free paths of sound waves, any electrons' heat and a film's interfaces are left out.", "known_error": "It usually reads low, and it failed its check on changes. For about 35 chalcogenide glasses and films at room temperature, it gave a median of about 0.75 of the measured value, and 0.6 to 1.15 for eight in ten. Most bulk selenides read about 0.7, as did Ge₂Sb₂Te₅, the best-measured film, while one laboratory's films and two Te-rich glasses mostly read high. It followed the changes among bulk Ge–Ga–Se glasses, but among like tellurides it did worse than assuming none. Other temperatures are unchecked, and many such glasses soften or crystallise below 600 K.", "at_300_k_w_per_m_k": 0.202, "along_x_y_and_z_at_300_k_w_per_m_k": [0.193, 0.197, 0.215], "by_temperature_w_per_m_k": {"100 K": 0.183, "150 K": 0.194, "200 K": 0.198, "250 K": 0.2, "300 K": 0.202, "400 K": 0.203, "500 K": 0.203, "600 K": 0.204}}, "run_times": ["r²SCAN+rVV10 relaxation, perturbation theory and Allen–Feldman sums in our DFT code (100 atoms): 2,995 s on 16 vCPUs (AMD EPYC)."]}